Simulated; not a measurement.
{"material": "amorphous Al₁O₁.₂₉N₀.₁₄ on monolayer MoS₂", "family": "amorphous insulators on monolayer channels", "design": {"channel": "MoS2", "host": "Al", "guest": null, "share": 0.1, "nitrogen": 0.1}, "what": "one periodic stack of amorphous Al₁O₁.₂₉N₀.₁₄ and monolayer MoS₂, with two interfaces", "formula": "Al57Mo12H8N9O76S24", "method": "A stack is periodic, with one perfect trigonal prismatic sheet of 12 formula units between the two faces of a film of the insulator. The film was melted and quenched alone by the learned potential PET-MAD, with every mass set to 25 u, and four hydrogens on each face, which extra anions balance (two H₂O in an oxide). Restraints kept it within 21 Å, the anions apart, and each hydrogen on an anion near its face. That potential, with D3's dispersion, laid the sheet on the film and set the stack's height. Then r²SCAN+rVV10 relaxed its atoms for up to about eight steps at Γ, and r²SCAN at one other k-point lined up the sheet and the film's middle by the potentials at their atoms. The insulator's edges are medians over 6 cells of the glass alone, which PET-MAD quenched and r²SCAN relaxed. They are from PBE0 with 1/ε∞ of exact exchange, in one snapshot of PET-MAD's zero-point and 300 K vibrations. The sheet is cut from the 2H crystal, as r²SCAN+rVV10 relaxes that. Its edges are the free sheet's in HSE06, each moved as spin–orbit coupling moves r²SCAN's. The code is our DFT code, but for the crystal, the spin–orbit shifts and the glass's ε∞, which are VASP's.", "check_against_measurements": {"summary": "This method failed its check, against 20 barriers for holes by photoemission on MoS₂ and WS₂ of one or more layers. A change of insulator was 1.31 eV off (root mean square), where 0.5 was allowed and predicting no change gives 1.28. The values were 1.0 eV off, and the worst, one each of TiO₂ and ZnO, 2.5 eV. Three changes of channel on silica were 0.95 eV off, against 0.57. Six conduction edges by internal photoemission were from 0.4 eV too low to 1.4 eV too high. These figures are from before hydrogen was tethered to the anions in the melt. The channel's gap, which the barrier for electrons subtracts, is unchecked, as are the density, the permittivity and the bonds.", "properties": {}}, "caveats": ["The barriers rest on the dipoles of the film's faces, which the potential and the assumed amount of hydrogen set, and the standard errors leave that out. The potential feels no long-range field, and nothing keeps a film unpolarised. So a stack's barriers are for the film's middle, between faces whose own can differ by 2 eV. An insulator that is grown on a sheet may meet it quite differently, and its screening of the sheet's gap isn't included.", "A stack has a gap if r²SCAN gives it over 0.3 eV at its one k-point. The others are averaged in, and the mean is unsound if they are the majority.", "By our own rule, a cell is partly crystallised if its cations' strongest Bragg peak is over half a perfect crystal's. Glassy ones have 0.15 to 0.4 of it, and some lie between.", "The hybrid's gaps of these glasses can miss those of real films by about 2 eV either way. Silica's is 9.9 eV against a measured 8.9 (Afanas'ev and Stesmans, 2000).", "The quick quench leaves defects in some films, such as molecules of water, or silicon with under four anions."], "against_photoemission": "This very pair wasn't compared. In the check's Al₂O₃ on monolayer MoS₂, the insulator's conduction edge over the channel's valence edge is 0.31 eV above one group's measured value, and the barrier for holes is 0.61 eV below one group's measured value. In the check's Al₂O₃ on multilayer MoS₂, the barrier for holes is within 0.1 eV of the median of 2 series of measurements (whose values span 0.0 eV). Nitrogen moves the valence edge, and this design may miss by another amount.", "this_stack": {"electron_barrier_ev": 1.601, "hole_barrier_ev": 2.792, "r2scan_gap_at_one_k_point_ev": 2.112}, "mean_of_all_stacks": {"electron_barrier_ev": 2.194, "hole_barrier_ev": 2.197, "percent_with_a_gap": 100.0}, "partly_crystallised": false, "strongest_bragg_peak_of_the_cations": 0.282, "closest_pair_across_without_hydrogen": {"atoms": "S–O", "angstrom": 2.96}, "hydrogens_on_no_anion": 0, "oxygens_with_two_or_more_hydrogens": 0, "quench_ps": 14.4, "structure_from_learned_potential": {"lattice_angstrom": [[11.0, 0.0, 0.0], [-5.5, 9.526, 0.0], [0.0, 0.0, 25.255]], "sites_fractional": [["Mo", 0.1711, 0.6873, 0.0578], ["S", 0.8367, 0.3526, 0.9949], ["S", 0.837, 0.3528, 0.1183], ["Mo", 0.3378, 0.0191, 0.0568], ["S", 0.0049, 0.6859, 0.9955], ["S", 0.0033, 0.686, 0.1188], ["Mo", 0.1709, 0.1861, 0.0568], ["S", 0.8373, 0.8524, 0.9952], ["S", 0.8366, 0.8521, 0.1179], ["Mo", 0.3387, 0.5202, 0.0574], ["S", 0.004, 0.1861, 0.9951], ["S", 0.0038, 0.1886, 0.1173], ["Mo", 0.5038, 0.8525, 0.057], ["S", 0.1735, 0.5232, 0.9969], ["S", 0.1707, 0.5196, 0.119], ["Mo", 0.5038, 0.3521, 0.0568], ["S", 0.1711, 0.0191, 0.9952], ["S", 0.1712, 0.0194, 0.1182], ["Mo", 0.6695, 0.6853, 0.0565], ["S", 0.3375, 0.3532, 0.9955], ["S", 0.3371, 0.3522, 0.1186], ["Mo", 0.8365, 0.0194, 0.0566], ["S", 0.5034, 0.6861, 0.9953], ["S", 0.5047, 0.6869, 0.1186], ["Mo", 0.6704, 0.1858, 0.0567], ["S", 0.3372, 0.8524, 0.9957], ["S", 0.3381, 0.8538, 0.119], ["Mo", 0.8371, 0.5191, 0.0567], ["S", 0.504, 0.1857, 0.9952], ["S", 0.5042, 0.1859, 0.1183], ["Mo", 0.0043, 0.8521, 0.0568], ["S", 0.6701, 0.5187, 0.9952], ["S", 0.6699, 0.5192, 0.1176], ["Mo", 0.0039, 0.3541, 0.0564], ["S", 0.67, 0.019, 0.9951], ["S", 0.6708, 0.0199, 0.1184], ["O", 0.5198, 0.5102, 0.6084], ["Al", 0.6858, 0.179, 0.4462], ["Al", 0.9274, 0.6091, 0.2738], ["O", 0.5496, 0.2453, 0.5872], ["O", 0.7851, 0.9953, 0.6708], ["Al", 0.964, 0.8714, 0.6028], ["O", 0.0248, 0.3758, 0.4043], ["O", 0.5902, 0.8034, 0.5291], ["O", 0.785, 0.5915, 0.2411], ["Al", 0.7241, 0.4576, 0.4623], ["O", 0.0915, 0.6449, 0.368], ["Al", 0.0091, 0.7418, 0.3924], ["O", 0.3646, 0.8474, 0.5609], ["O", 0.5563, 0.5521, 0.7796], ["Al", 0.5699, 0.678, 0.5787], ["O", 0.1376, 0.2626, 0.572], ["O", 0.4486, 0.9949, 0.6636], ["O", 0.7253, 0.0924, 0.3925], ["Al", 0.4353, 0.6266, 0.7743], ["Al", 0.7418, 0.0934, 0.3225], ["N", 0.3375, 0.4974, 0.7202], ["N", 0.0816, 0.4592, 0.5142], ["O", 0.3309, 0.7077, 0.462], ["Al", 0.5673, 0.9257, 0.4014], ["O", 0.0774, 0.6111, 0.2544], ["Al", 0.8784, 0.2609, 0.7585], ["Al", 0.4509, 0.1935, 0.525], ["Al", 0.3878, 0.8869, 0.724], ["Al", 0.2339, 0.8959, 0.5482], ["Al", 0.6818, 0.3411, 0.3391], ["Al", 0.7989, 0.1127, 0.616], ["O", 0.8128, 0.9182, 0.475], ["O", 0.2743, 0.7314, 0.672], ["Al", 0.9433, 0.477, 0.3855], ["O", 0.6313, 0.175, 0.3097], ["Al", 0.8028, 0.6518, 0.6513], ["O", 0.3247, 0.6022, 0.8265], ["Al", 0.3374, 0.6104, 0.6652], ["O", 0.3461, 0.1117, 0.3215], ["O", 0.8187, 0.1902, 0.4893], ["O", 0.7861, 0.0882, 0.7881], ["O", 0.9099, 0.1783, 0.2989], ["O", 0.9957, 0.7781, 0.3125], ["N", 0.982, 0.5344, 0.7112], ["O", 0.8686, 0.0528, 0.5627], ["O", 0.016, 0.067, 0.213], ["Al", 0.1981, 0.4292, 0.3812], ["Al", 0.177, 0.9506, 0.3202], ["O", 0.7362, 0.7217, 0.7034], ["O", 0.2745, 0.0266, 0.5987], ["Al", 0.7485, 0.3604, 0.5802], ["Al", 0.9604, 0.0617, 0.6958], ["O", 0.3476, 0.2743, 0.5242], ["O", 0.8739, 0.7925, 0.3933], ["Al", 0.6413, 0.8201, 0.69], ["O", 0.7501, 0.2385, 0.7061], ["Al", 0.3785, 0.2652, 0.3558], ["N", 0.5188, 0.8132, 0.7453], ["Al", 0.2582, 0.2693, 0.4665], ["Al", 0.4104, 0.1303, 0.6471], ["O", 0.0556, 0.377, 0.7857], ["Al", 0.1689, 0.3531, 0.7413], ["Al", 0.1381, 0.0907, 0.8031], ["N", 0.2877, 0.8675, 0.2945], ["N", 0.5139, 0.7508, 0.6353], ["O", 0.331, 0.0206, 0.496], ["Al", 0.3305, 0.4052, 0.5863], ["O", 0.0215, 0.1146, 0.8494], ["Al", 0.4368, 0.3684, 0.7529], ["O", 0.5098, 0.046, 0.7655], ["O", 0.5155, 0.2943, 0.7987], ["O", 0.6021, 0.7799, 0.3953], ["O", 0.1457, 0.9508, 0.828], ["O", 0.0675, 0.0353, 0.3168], ["O", 0.2383, 0.5483, 0.3281], ["Al", 0.5924, 0.7709, 0.3208], ["O", 0.3337, 0.2648, 0.6275], ["Al", 0.316, 0.0246, 0.4264], ["O", 0.6762, 0.5855, 0.4592], ["O", 0.4458, 0.0, 0.3937], ["O", 0.0692, 0.621, 0.823], ["Al", 0.5495, 0.3857, 0.6392], ["O", 0.9341, 0.5907, 0.4406], ["Al", 0.2727, 0.5467, 0.4927], ["Al", 0.1867, 0.6725, 0.3084], ["Al", 0.9061, 0.873, 0.3289], ["O", 0.5904, 0.2597, 0.479], ["O", 0.7659, 0.8754, 0.3029], ["Al", 0.7289, 0.756, 0.4369], ["O", 0.08, 0.383, 0.8858], ["Al", 0.1052, 0.7079, 0.6884], ["O", 0.816, 0.4635, 0.5232], ["O", 0.7576, 0.3486, 0.4083], ["N", 0.7457, 0.4685, 0.6374], ["Al", 0.7165, 0.992, 0.5196], ["Al", 0.7382, 0.6889, 0.775], ["Al", 0.0392, 0.1513, 0.2727], ["O", 0.3194, 0.1908, 0.4203], ["O", 0.7802, 0.7497, 0.5975], ["Al", 0.9187, 0.5262, 0.7786], ["O", 0.6362, 0.0321, 0.5821], ["Al", 0.8534, 0.3984, 0.6708], ["O", 0.0643, 0.9774, 0.5467], ["O", 0.3907, 0.5499, 0.5393], ["O", 0.1995, 0.3282, 0.2499], ["O", 0.2742, 0.4296, 0.4429], ["O", 0.0693, 0.1824, 0.4701], ["O", 0.7505, 0.8236, 0.8133], ["Al", 0.1787, 0.1304, 0.5956], ["Al", 0.9649, 0.0324, 0.5102], ["O", 0.577, 0.9799, 0.4721], ["O", 0.5716, 0.9309, 0.8619], ["O", 0.1609, 0.9105, 0.3933], ["O", 0.9882, 0.0099, 0.7578], ["N", 0.4979, 0.275, 0.7005], ["O", 0.7871, 0.3508, 0.7907], ["Al", 0.8697, 0.9971, 0.8107], ["O", 0.4856, 0.6208, 0.286], ["Al", 0.9996, 0.5763, 0.5076], ["O", 0.2782, 0.348, 0.3436], ["Al", 0.4548, 0.021, 0.3216], ["O", 0.1993, 0.8317, 0.7422], ["Al", 0.1463, 0.5105, 0.8357], ["Al", 0.3245, 0.4755, 0.2905], ["O", 0.8525, 0.4752, 0.3249], ["Al", 0.9948, 0.2989, 0.4706], ["N", 0.8812, 0.3113, 0.6086], ["Al", 0.4486, 0.8235, 0.5062], ["Al", 0.4817, 0.896, 0.6151], ["O", 0.893, 0.676, 0.7842], ["O", 0.0839, 0.7405, 0.5347], ["O", 0.5531, 0.3788, 0.3506], ["O", 0.2491, 0.2556, 0.7723], ["O", 0.5614, 0.9217, 0.3235], ["O", 0.9945, 0.7584, 0.6473], ["Al", 0.0912, 0.7899, 0.8008], ["O", 0.2254, 0.4823, 0.6198], ["Al", 0.6075, 0.2344, 0.7515], ["O", 0.043, 0.0275, 0.6435], ["O", 0.0104, 0.2376, 0.7059], ["Al", 0.5974, 0.9623, 0.795], ["Al", 0.0677, 0.3789, 0.5839], ["H", 0.1948, 0.3322, 0.2117], ["H", 0.7647, 0.5817, 0.204], ["H", 0.2866, 0.8653, 0.254], ["H", 0.9268, 0.9852, 0.2059], ["H", 0.1111, 0.4069, 0.9216], ["H", 0.0382, 0.2055, 0.8643], ["H", 0.5551, 0.3341, 0.8324], ["H", 0.517, 0.8348, 0.8729]]}, "structure_after_r2scan": {"lattice_angstrom": [[11.0, 0.0, 0.0], [-5.5, 9.526, 0.0], [0.0, 0.0, 25.255]], "sites_fractional": [["Mo", 0.1698, 0.743, 0.0543], ["S", 0.8366, 0.4092, 0.9921], ["S", 0.8369, 0.4096, 0.116], ["Mo", 0.3366, 0.0761, 0.0536], ["S", 0.0032, 0.7427, 0.9923], ["S", 0.003, 0.7427, 0.1161], ["Mo", 0.1688, 0.2416, 0.0545], ["S", 0.8364, 0.9098, 0.9921], ["S", 0.8342, 0.9064, 0.115], ["Mo", 0.3359, 0.5763, 0.054], ["S", 0.0009, 0.2403, 0.9931], ["S", 0.0028, 0.2435, 0.1162], ["Mo", 0.5031, 0.9093, 0.0539], ["S", 0.1693, 0.5772, 0.9924], ["S", 0.1698, 0.576, 0.116], ["Mo", 0.503, 0.4089, 0.0541], ["S", 0.1694, 0.0761, 0.9919], ["S", 0.1707, 0.0753, 0.1157], ["Mo", 0.6686, 0.7417, 0.0533], ["S", 0.3355, 0.4085, 0.9925], ["S", 0.3361, 0.4095, 0.116], ["Mo", 0.8356, 0.0755, 0.0547], ["S", 0.502, 0.7424, 0.9917], ["S", 0.5029, 0.7424, 0.1157], ["Mo", 0.6701, 0.2428, 0.0542], ["S", 0.3364, 0.9091, 0.992], ["S", 0.3366, 0.9097, 0.1159], ["Mo", 0.8365, 0.5758, 0.054], ["S", 0.5038, 0.2429, 0.992], ["S", 0.5029, 0.2423, 0.1158], ["Mo", 0.0033, 0.9093, 0.054], ["S", 0.6695, 0.5749, 0.9919], ["S", 0.6695, 0.5761, 0.1155], ["Mo", 0.0031, 0.4094, 0.0539], ["S", 0.6701, 0.0761, 0.9924], ["S", 0.6689, 0.0757, 0.1163], ["O", 0.5206, 0.5005, 0.6107], ["Al", 0.6801, 0.1633, 0.448], ["Al", 0.9221, 0.5862, 0.2731], ["O", 0.5522, 0.2347, 0.5885], ["O", 0.7936, 0.9861, 0.6711], ["Al", 0.9685, 0.8634, 0.6046], ["O", 0.0201, 0.3584, 0.4057], ["O", 0.5904, 0.7891, 0.5306], ["O", 0.7743, 0.5424, 0.2379], ["Al", 0.7168, 0.439, 0.4639], ["O", 0.0863, 0.6269, 0.3678], ["Al", 0.0054, 0.724, 0.3922], ["O", 0.3651, 0.8307, 0.5618], ["O", 0.562, 0.5423, 0.781], ["Al", 0.5759, 0.6691, 0.5812], ["O", 0.1409, 0.2563, 0.5741], ["O", 0.4472, 0.9844, 0.6641], ["O", 0.7208, 0.0807, 0.3934], ["Al", 0.4424, 0.6185, 0.7754], ["Al", 0.7377, 0.087, 0.3237], ["N", 0.3419, 0.4876, 0.722], ["N", 0.0798, 0.4435, 0.5149], ["O", 0.3301, 0.6882, 0.4627], ["Al", 0.5667, 0.9113, 0.4008], ["O", 0.0731, 0.589, 0.255], ["Al", 0.8824, 0.2507, 0.7602], ["Al", 0.4423, 0.1648, 0.5284], ["Al", 0.3913, 0.8774, 0.7253], ["Al", 0.2345, 0.8776, 0.5475], ["Al", 0.6757, 0.3282, 0.3405], ["Al", 0.8015, 0.1003, 0.6158], ["O", 0.8105, 0.9006, 0.4743], ["O", 0.2774, 0.7221, 0.6747], ["Al", 0.9387, 0.4597, 0.3866], ["O", 0.6259, 0.163, 0.3103], ["Al", 0.8081, 0.6421, 0.6531], ["O", 0.3323, 0.5976, 0.8271], ["Al", 0.3413, 0.6025, 0.6678], ["O", 0.3415, 0.0933, 0.3215], ["O", 0.8139, 0.174, 0.4901], ["O", 0.7903, 0.0779, 0.79], ["O", 0.9057, 0.1605, 0.3019], ["O", 0.9924, 0.7583, 0.3095], ["N", 0.9836, 0.5239, 0.7127], ["O", 0.8685, 0.0378, 0.5623], ["O", 0.9984, 0.0647, 0.2096], ["Al", 0.1925, 0.409, 0.3821], ["Al", 0.1729, 0.9313, 0.3181], ["O", 0.7407, 0.7119, 0.7049], ["O", 0.2896, 0.0236, 0.5931], ["Al", 0.7488, 0.3474, 0.5815], ["Al", 0.9705, 0.0551, 0.6959], ["O", 0.3322, 0.2385, 0.5259], ["O", 0.8708, 0.7745, 0.3913], ["Al", 0.6469, 0.812, 0.6911], ["O", 0.7534, 0.2277, 0.708], ["Al", 0.3714, 0.246, 0.3559], ["N", 0.5244, 0.8047, 0.746], ["Al", 0.253, 0.2475, 0.4674], ["Al", 0.4134, 0.1229, 0.6475], ["O", 0.0588, 0.3676, 0.7894], ["Al", 0.1734, 0.345, 0.7445], ["Al", 0.1438, 0.0803, 0.8044], ["N", 0.286, 0.8491, 0.2938], ["N", 0.5173, 0.7413, 0.6369], ["O", 0.3286, 0.9955, 0.4939], ["Al", 0.3296, 0.3982, 0.5913], ["O", 0.0261, 0.1038, 0.8505], ["Al", 0.4416, 0.3588, 0.7546], ["O", 0.5135, 0.0354, 0.7664], ["O", 0.5185, 0.2827, 0.8004], ["O", 0.6028, 0.767, 0.3937], ["O", 0.1506, 0.9412, 0.8306], ["O", 0.0621, 0.0144, 0.3122], ["O", 0.2325, 0.5288, 0.3295], ["Al", 0.5904, 0.755, 0.3187], ["O", 0.3374, 0.2536, 0.6288], ["Al", 0.3121, 0.0053, 0.425], ["O", 0.674, 0.5702, 0.4589], ["O", 0.4416, 0.9803, 0.3925], ["O", 0.0735, 0.6114, 0.8254], ["Al", 0.5524, 0.3765, 0.6407], ["O", 0.9324, 0.5755, 0.4411], ["Al", 0.2712, 0.5274, 0.4934], ["Al", 0.1825, 0.6535, 0.3085], ["Al", 0.9019, 0.8512, 0.326], ["O", 0.5823, 0.239, 0.481], ["O", 0.7603, 0.8402, 0.2967], ["Al", 0.7269, 0.7399, 0.4355], ["O", 0.1096, 0.3889, 0.8911], ["Al", 0.1083, 0.6986, 0.6908], ["O", 0.8131, 0.4469, 0.5235], ["O", 0.751, 0.3338, 0.41], ["N", 0.7485, 0.4581, 0.6383], ["Al", 0.7151, 0.9773, 0.5197], ["Al", 0.7436, 0.6794, 0.7766], ["Al", 0.0329, 0.1362, 0.2721], ["O", 0.3127, 0.1703, 0.4201], ["O", 0.7847, 0.7398, 0.5992], ["Al", 0.9232, 0.5157, 0.7807], ["O", 0.6374, 0.0193, 0.5828], ["Al", 0.8551, 0.3869, 0.6723], ["O", 0.065, 0.9628, 0.5469], ["O", 0.3886, 0.5308, 0.5401], ["O", 0.1929, 0.312, 0.2497], ["O", 0.2707, 0.4087, 0.4435], ["O", 0.0647, 0.1648, 0.4713], ["O", 0.7565, 0.8139, 0.815], ["Al", 0.1883, 0.1242, 0.5911], ["Al", 0.9615, 0.012, 0.5101], ["O", 0.574, 0.9617, 0.4722], ["O", 0.5719, 0.9188, 0.8629], ["O", 0.1567, 0.8925, 0.3916], ["O", 0.9944, 0.0002, 0.7585], ["N", 0.5021, 0.2659, 0.7019], ["O", 0.791, 0.3406, 0.7924], ["Al", 0.8747, 0.987, 0.8114], ["O", 0.4777, 0.6034, 0.2853], ["Al", 0.9971, 0.5602, 0.5077], ["O", 0.2705, 0.3277, 0.3435], ["Al", 0.4515, 0.0049, 0.3207], ["O", 0.2027, 0.8221, 0.7446], ["Al", 0.1546, 0.5052, 0.8377], ["Al", 0.3178, 0.4572, 0.2908], ["O", 0.8477, 0.4575, 0.3261], ["Al", 0.9904, 0.2814, 0.4722], ["N", 0.8822, 0.2994, 0.6098], ["Al", 0.4475, 0.8051, 0.5067], ["Al", 0.4828, 0.8849, 0.6162], ["O", 0.8984, 0.6667, 0.7862], ["O", 0.0824, 0.7233, 0.5356], ["O", 0.5454, 0.3632, 0.3517], ["O", 0.2538, 0.2466, 0.7747], ["O", 0.5663, 0.911, 0.3223], ["O", 0.0004, 0.7512, 0.6491], ["Al", 0.0947, 0.78, 0.8033], ["O", 0.2262, 0.4756, 0.6223], ["Al", 0.6105, 0.2238, 0.7528], ["O", 0.0546, 0.0227, 0.6429], ["O", 0.0155, 0.2288, 0.7089], ["Al", 0.6015, 0.9526, 0.7963], ["Al", 0.0689, 0.3698, 0.5856], ["H", 0.1853, 0.3181, 0.2117], ["H", 0.7525, 0.5914, 0.2116], ["H", 0.2849, 0.8449, 0.2532], ["H", 0.9096, 0.9803, 0.205], ["H", 0.1813, 0.4141, 0.9176], ["H", 0.0456, 0.1936, 0.8666], ["H", 0.5569, 0.3204, 0.8346], ["H", 0.5086, 0.8232, 0.873]]}, "definitions": "The barrier for holes is the channel's valence edge less the insulator's, and that for electrons is the insulator's conduction edge less the channel's. By our own rule, the glass's valence edge passes over one filled level for every 20 anions, which in oxides usually puts it 0.2 to 0.7 eV under the highest, and with nitrogen can put it further. Its conduction edge passes over up to as many empty levels that are spread over fewer than ten atoms.", "run_times": ["r²SCAN and HSE06 on the channel in our DFT code, 2 runs (3 to 12 atoms): 8 to 30 s each on 16 vCPUs (AMD EPYC, Intel Xeon).", "melt, quench and vibrations of the glass with PET-MAD, 6 runs (124 atoms): 1,336 to 3,092 s each on 4 vCPUs (AMD EPYC, Intel Xeon).", "r²SCAN relaxation of the glass in our DFT code, 6 runs (124 atoms): 96 to 401 s each on 16 vCPUs (AMD EPYC, Intel Xeon).", "levels of the glass in our DFT code, once with HSE06 and twice with dielectric-dependent PBE0, 6 runs (124 atoms): 102 to 258 s each on 16 vCPUs (AMD EPYC, Intel Xeon).", "melt and quench of the film with PET-MAD, 16 runs (150 atoms): 2,369 to 3,642 s each on 4 vCPUs (AMD EPYC).", "relaxation of the sheet on the film with PET-MAD and D3, 16 runs (186 atoms): 298 to 950 s each on 4 vCPUs (AMD EPYC, Intel Xeon).", "r²SCAN+rVV10 relaxation of the stack in our DFT code, 16 runs (186 atoms): 62 to 289 s each on 16 vCPUs (AMD EPYC, Intel Xeon)."]}